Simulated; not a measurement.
{"formula": "ScHfIrZn", "space_group": "F-43m", "property": "Bader charges", "method": {"name": "r²SCAN, with Bader's analysis of the density", "program": "our DFT code", "known_error": "In our tests on over 100 crystals, our DFT code's and VASP's mean charges of an element differed by 0.01 e in the median, and by about 0.3 e at most, in perchlorates, where our DFT code's match a calculation with all the electrons."}, "notes": ["A Bader charge is not an oxidation state: in a salt it's usually smaller, and in an alloy it also counts how the atoms share the space.", "Our own script averages the atoms' charges, and gives any maximum of the density on a bond between two like atoms of a non-metal or metalloid to those atoms.", "Electrons between the atoms, as in an electride, count as an atom's unless the density has a maximum there.", "The values leave out spin–orbit coupling."], "values": {"mean_charges_e": {"Sc": 1.6, "Hf": 1.57, "Ir": -2.54, "Zn": -0.62}, "mean_basin_volumes_Å3": {"Sc": 10.3, "Hf": 14.2, "Ir": 28.3, "Zn": 17.1}}, "structure": {"cell": {"a": 6.54}, "sites": [["Sc", "4a", 0, 0, 0], ["Hf", "4b", 0.5, 0.5, 0.5], ["Ir", "4c", 0.25, 0.25, 0.25], ["Zn", "4d", 0.75, 0.75, 0.75]], "relaxed_in": "r²SCAN", "starting_structure": "a calculated one from the Alexandria database"}, "ground_state": {"method": "r²SCAN", "program": "our DFT code", "energy_above_hull_meV_per_atom": 49, "magnetic_order": "none"}, "run_times": {"this_property": ["Our DFT code, r²SCAN single point with Bader charges (4 atoms, 15×15×15 k-mesh): 17 s on 4 vCPUs (AMD EPYC)."]}}